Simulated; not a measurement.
{"formula": "InP", "space_group": "F-43m", "property": "point defect", "of": {"defect": "interstitial Na"}, "method": {"name": "r²SCAN+rVV10 supercell at one k-point, searched from several starting structures in PBEsol, corrected for its size, and set against HSE06's band edges, with the energies of the states that are stable or nearly so from a larger supercell of 128 atoms", "program": "VASP 6.6.1, with our DFT code for the band edges and the permittivity, and pydefect 0.10.1 for the correction", "known_error": "This sort of defect wasn't checked systematically, but donors' levels deeper than 0.1 eV were 0.4 eV from measured ones on average, and anion vacancies' 0.6 eV; formation energies were 0.5 eV off for Schottky and Frenkel pairs, nearly all in halides, and a like calculation of neutral oxygen vacancies was 0.8 eV off; those tests had no larger supercell."}, "notes": ["Charges from +1 to −1 were calculated, in a supercell of 54 atoms whose images lie 12.5 Å apart. There, at one mean-value k-point, away from Γ, VASP relaxed eight defect structures with PBEsol, and then, with r²SCAN+rVV10, the best at each charge that the defect held. A relaxation stops, often at its first step in the second functional, once it is predicted to gain under 4 meV more in the first or 8 meV in the second, and that gain is counted. One that runs out of steps may have up to 50 meV left. The size correction (after Kumagai and Oba) uses a static permittivity of 12.5.", "Only its likeliest places were calculated, so a lower one may have been missed. Only the nearest neighbours are listed, so longer bonds may be left out."], "caution": "The crystal's structure or ground state is in some doubt; see the notes after the results.", "structure": {"cell": {"a": 5.886}, "sites": [["In", "4a", 0, 0, 0], ["P", "4c", 0.25, 0.25, 0.25]], "relaxed_in": "r²SCAN+rVV10", "starting_structure": "a measured one from the Crystallography Open Database"}, "values": {"host_band_gap_eV": 1.42, "stable_charges": [1, 0], "transition_levels": [{"charges": "+1/0", "above_valence_band_eV": 1.41, "below_conduction_band_eV": 0.01, "kind": "shallow donor"}], "formation_energy_with_fermi_level_at_valence_band_top_eV": {"+1": -0.21, "0": 1.19}, "formation_energy_with_fermi_level_in_mid_gap_eV": 0.49, "growth_for_these_energies": {"favours_the_defect": "most", "chemical_potentials_from_elements_at_0_K_eV": {"Na": -0.61}, "in_equilibrium_with": ["solid NaIn₄ (structure by analogy)", "solid Na₃InP₂ from the Materials Project"]}}, "ground_state": {"method": "r²SCAN+rVV10", "program": "our DFT code", "energy_above_hull_meV_per_atom": 0, "magnetic_order": "none"}, "notes_on_the_results": {"notes": ["Aligned by the mean electrostatic potential, HSE06's valence-band top lies 0.23 eV below r²SCAN+rVV10's, and its conduction-band bottom 0.12 eV above r²SCAN+rVV10's, whose gap is 1.06 eV with the supercell's settings. Unless it is said below, a deep level stays put while those edges move, so its depth changes by that edge's shift.", "With r²SCAN+rVV10, VASP also relaxed the states that are stable or nearly so in a larger supercell, of 128 atoms whose images lie 16.6 Å apart, and corrected them likewise. That changed their energies by −0.02 eV at +1. The results include those changes, while the structures and any other state's energy are the first cell's. Counting from the valence-band top, the first cell alone gave (+1/0) shallow, under 0.01 eV from the conduction-band bottom by a hydrogen-like model.", "The level (+1/0) is shallow: no deeper state of its electron was found by a search that began in PBEsol, and a hydrogen-like model with a calculated band mass of 0.097 free-electron masses binds it by under 0.01 eV.", "At a charge of +1, it has 4 P at 2.60 Å and 6 In at 3.03 Å.", "From its element at 0 K, whatever else that would form, it costs 0.61 eV less.", "With the Fermi level less than 0.21 eV above the valence-band top its energy is below zero, so it would form until it had pushed the Fermi level back.", "The functionals r²SCAN+rVV10, HSE06 and DD-RSH-CAM agree that this defect can turn positive (a donor level), and that it is stable at a charge of +1 and 0. A level counts here however deep it is, and needn't dope the crystal. The one level that can be compared is (+1/0): r²SCAN+rVV10, HSE06 and DD-RSH-CAM make it shallow by the same hydrogen-like model, and differ by 1% of the gap. These results aren't independent: each hybrid starts from r²SCAN+rVV10's structures and spins and tries no other charge, and r²SCAN+rVV10 takes HSE06's band edges.", "Across a series of dopants between the atoms in this crystal, r²SCAN+rVV10, HSE06 and DD-RSH-CAM agree on the trend of the levels that all three give as values. Among 13 dopants, 31 pairs of those levels have the same charges and lie at least 5% of the gap apart in some functional, and all three put 31 of these pairs in the same order. That leaves out any level that one of them doesn't settle, on which they may agree less. On whether a dopant can turn positive, negative, both or neither anywhere in the gap, they agree for 12 of the 13 whose stable charges all three give.", "The remaining notes are on the crystal's structure and ground state.", "At its size, the gap in r²SCAN+rVV10 is typically 20 to 40% too narrow, by our tests, and can be under half the real one."]}, "run_times": {"this_property": ["Our DFT code, r²SCAN single point, 2 runs (2 atoms): 2 s (6×6×6 k-mesh) and 3 s (9×9×9 k-mesh) on 4 vCPUs (Intel Xeon).", "Our DFT code, r²SCAN single point with band energies, 3 runs (2 atoms): from 4 s (7×7×7 k-mesh, bands at 4 k-points) to 7 s (6×6×6 k-mesh, bands at 45 k-points) on 4 vCPUs, summing to 17 s.", "Our DFT code, HSE06 single point with band energies (2 atoms, 7×7×7 k-mesh, bands at 2 k-points): 11 s on 16 vCPUs (AMD EPYC).", "Our DFT code, r²SCAN DFPT Γ-point phonons, permittivity and Born charges with their ground state (2 atoms, 432 k-points, 2,000-point k-mesh for the density and further k-points of its own for the field's response): 14 s on 4 vCPUs (AMD EPYC).", "pydefect, finite-size charge corrections, 10 runs: 2 to 3 s each on 4 vCPUs, summing to 22 s.", "Its runs, timed or not, include those on the perfect crystal, and any on an element, but not those behind its hull of competing phases."]}}